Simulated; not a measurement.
{"formula": "TiTaNb2C4", "space_group": "P2/m", "property": "plasma frequency and Fermi velocity", "method": {"name": "r²SCAN", "program": "The DFT code and BoltzTraP2 26.3.1", "known_error": "In our tests on 28 metals, its plasma frequencies missed the measured ones by 13% in the median and were mostly too high, most of all in the magnets Fe and FeSn, at 1.7 and 2.6 times the measured."}, "notes": ["BoltzTraP2 interpolated the bands from 13982 irreducible k-points. The sums over the Fermi surface are at 300 K, without spin–orbit coupling. The plasma frequency is Drude's, unscreened. All electrons are taken to have one mean free path λ, which isn't calculated. Correlations that make electrons heavier are left out."], "values": {"plasma_frequency_eV": 6.42, "rms_fermi_velocity_1e5_m_per_s": 7.32, "resistivity_times_mean_free_path_1e-16_ohm_m2": 9.02, "lowest_plasma_frequency_eV": 6.19, "highest_plasma_frequency_eV": 6.54, "resistivity_times_mean_free_path_along_best_axis_1e-16_ohm_m2": 8.71, "resistivity_times_mean_free_path_along_worst_axis_1e-16_ohm_m2": 9.49}, "structure": {"cell": {"a": 5.435, "b": 3.139, "c": 5.445, "beta": 109.38}, "sites": [["Ti", "1a", 0, 0, 0], ["Ta", "1e", 0.5, 0.5, 0], ["Nb", "1f", 0, 0.5, 0.5], ["Nb", "1g", 0.5, 0, 0.5], ["C", "2m", 0.2499, 0, 0.7549], ["C", "2n", 0.2468, 0.5, 0.2445]], "relaxed_in": "r²SCAN", "starting_structure": "a calculated one from the Alexandria database"}, "ground_state": {"method": "r²SCAN", "program": "dft", "energy_above_hull_meV_per_atom": 6, "magnetic_order": "none"}, "notes_on_the_results": {"notes": ["The plasma frequency is 6.54 eV at 4° from a, 6.52 along b and 6.19 at 4° from the normal to the ab plane, with a root mean square of 6.42. On their own k-mesh, these sums have 0.32 states per eV and atom at the Fermi level.", "The resistivity times λ is 8.71 × 10⁻¹⁶ Ω m² at 4° from a, 8.88 along b and 9.49 at 4° from the normal to the ab plane, with a harmonic mean of 9.02."]}, "run_times": {"this_property": ["r²SCAN single point with band energies, 15 runs (8 atoms, 490 k-points): from 8 s (bands at 320 k-points) to 24 s (bands at 2,431 k-points) on 16 vCPUs (AMD EPYC), summing to 3.6 min.", "BoltzTraP2, band interpolation and Boltzmann transport, 3 runs (8 atoms, 4 bands): from 8 s (241 irreducible k-points) to 25 s (1,743 irreducible k-points) on 4 vCPUs (AMD EPYC), summing to 42 s.", "BoltzTraP2, band interpolation and Boltzmann transport, 2 runs (8 atoms, 4 bands): 72 s (4,862 irreducible k-points) and 9.8 min (13,982 irreducible k-points) on 32 vCPUs (AMD EPYC).", "Together these used 6.9 vCPU-hours."]}}